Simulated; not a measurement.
{"formula": "C8H11NO7", "space_group": "P-1", "property": "band gap", "method": {"name": "HSE06, without phonons or spin–orbit coupling, but for the values that name the coupling", "program": "dft", "known_error": "In our tests on 150 semiconductors to which it gave 1 to 4 eV, HSE06 missed the measured gap by 0.3 eV on average, and was up to about 1 eV too narrow in ionic ones."}, "notes": ["Coordinates of k are in the reciprocal axes of the conventional cell."], "values": {"band_gap_eV": 2.7, "gap_type": "direct", "valence_top_at": "zone-boundary point k = (0, 0.5, −0.5)", "conduction_bottom_at": "zone-boundary point k = (0, 0.5, −0.5)", "least_direct_gap_eV": 2.7, "band_gap_with_spin_orbit_eV": 2.7}, "structure": {"cell": {"a": 6.582, "b": 8.942, "c": 9.278, "alpha": 100.55, "beta": 109.94, "gamma": 112.3}, "sites": [["C", "2i", 0.0403, 0.2101, 0.3066], ["C", "2i", 0.175, 0.3838, 0.4347], ["C", "2i", 0.1869, 0.5286, 0.395], ["C", "2i", 0.2908, 0.4024, 0.6004], ["C", "2i", 0.3095, 0.6914, 0.5167], ["C", "2i", 0.4136, 0.5642, 0.7219], ["C", "2i", 0.4265, 0.7096, 0.6826], ["C", "2i", 0.4343, 0.1168, 0.1861], ["H", "2i", 0.0861, 0.238, 0.7687], ["H", "2i", 0.1008, 0.5144, 0.2673], ["H", "2i", 0.1284, 0.8157, 0.165], ["H", "2i", 0.123, 0.3844, 0.9327], ["H", "2i", 0.1511, 0.2063, 0.9456], ["H", "2i", 0.1805, 0.9315, 0.9255], ["H", "2i", 0.1931, 0.1626, 0.5396], ["H", "2i", 0.3005, 0.7067, 0.0042], ["H", "2i", 0.4075, 0.9289, 0.5782], ["H", "2i", 0.4387, 0.6815, 0.1607], ["H", "2i", 0.4979, 0.5772, 0.8492], ["O", "2i", 0.0421, 0.0824, 0.3404], ["O", "2i", 0.0808, 0.8004, 0.843], ["O", "2i", 0.2828, 0.2641, 0.6448], ["O", "2i", 0.2991, 0.6191, 0.0519], ["O", "2i", 0.3112, 0.8269, 0.4726], ["O", "2i", 0.3126, 0.1032, 0.0399], ["O", "2i", 0.4391, 0.9893, 0.224], ["N", "2i", 0.0574, 0.2549, 0.8709]], "relaxed_in": "r²SCAN+rVV10", "starting_structure": "a measured one from the Crystallography Open Database"}, "ground_state": {"method": "r²SCAN+rVV10", "program": "dft", "energy_above_hull_meV_per_atom": 108, "band_gap_eV": 1.95, "magnetic_order": "none"}, "notes_on_the_results": {"notes": ["Spin–orbit coupling doesn't change the gap in r²SCAN on this structure, and so is taken not to change HSE06's."]}, "run_times": {"this_property": ["HSE06 single point with band energies (54 atoms, 24 k-points, bands at 4 k-points): 37 s on 32 vCPUs (AMD EPYC).", "r²SCAN single point, 2 runs (54 atoms): 9 s (24 k-points) and 27 s (100 k-points) on 16 vCPUs (AMD EPYC).", "r²SCAN single point with band energies, 3 runs (54 atoms, 24 k-points): from 9 s (bands at 15 k-points) to 23 s (bands at 112 k-points) on 16 vCPUs (AMD EPYC), summing to 45 s.", "r²SCAN+SOC single point with band energies (54 atoms, 24 k-points, with a search for the band edges over many further k-points): 27 s on 16 vCPUs (AMD EPYC).", "Together these used 49 vCPU-minutes.", "Of these, the runs added for a study of the band edges with spin–orbit coupling (methods run: r²SCAN, r²SCAN+SOC) used 29 vCPU-minutes.", "A calculation may also rest on runs that weren't added for it."]}}